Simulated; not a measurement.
{"formula": "Fe2OsBr8", "space_group": "C2/m", "property": "magnetic ground state among collinear orders", "method": {"name": "r²SCAN+U+rVV10 (U = 2.5 eV on Fe)", "program": "dft", "known_error": "On oxides and halides with a U in our tests, it told rightly whether a magnet has a net moment or is an antiferromagnet in 158 of 184, missed measured ordered moments by 0.3 μB on average, and gave an order to 10 of 11 that really have none. Its competing phases and elements may have used any of our builds. Put on one zero, their energies agreed within 0.13 meV per atom in nine of ten, but about one magnetic run in fifty ended in another state."}, "notes": ["The moments are spins alone, and a site's is that within a sphere whose radius is about 0.4 of its atom's shortest bond. That holds only a third to three quarters of a 4d or 5d ion's spin.", "A label such as Br1 counts that element's sites, in the structure's order.", "The values with spin–orbit coupling rest on a further run, with no atom moved and the spins started along c. All the others leave it out.", "The magnetic orders were compared without spin–orbit coupling, which is strong on Os, and can change which is lowest."], "caution": "Some of these results are doubtful; see the notes after them.", "structure": {"cell": {"a": 13.604, "b": 7.296, "c": 6.464, "beta": 90.51}, "sites": [["Fe", "4i", 0.1634, 0, 0.4433], ["Os", "2a", 0, 0, 0], ["Br", "4i", 0.1627, 0, 0.8287], ["Br", "4i", 0.3275, 0, 0.3342], ["Br", "8j", 0.064, 0.2359, 0.2457]], "relaxed_in": "r²SCAN+U+rVV10 (U = 2.5 eV on Fe)", "starting_structure": "a calculated one from the Alexandria database"}, "values": {"magnetic_order": "ferrimagnetic", "kind_of_order_is_decided_in_this_method": true, "net_moment_μB_per_formula_unit": 6.0, "magnetisation_T": 0.22, "site_moments_μB": {"Fe": 3.48, "Os": -1.2, "Br1": -0.03, "Br2": 0.05}, "with_spin_orbit": {"sizes_of_spin_moments_μB": {"Fe": 3.48, "Os": 1.11}, "net_spin_moment_μB_per_formula_unit": 6.13}, "without_it_on_the_same_k_points": {"sizes_of_spin_moments_μB": {"Fe": 3.48, "Os": 1.2}, "net_spin_moment_μB_per_formula_unit": 6.0}, "list_of_orders": [{"order": "the ground state's order (spins opposed in all of the Fe–Os pairs at 3.61 Å, all at 4.25 Å and none of the Fe–Fe pairs at 4.40 Å)", "energy_meV_per_magnetic_atom": -42}, {"order": "spins opposed in all of the Fe–Os pairs at 3.61 Å, all at 4.25 Å and all of the Fe–Fe pairs at 4.40 Å", "energy_meV_per_magnetic_atom": -39}, {"order": "spins opposed in none of the Fe–Os pairs at 3.61 Å, all at 4.25 Å and half of the Fe–Fe pairs at 4.40 Å", "energy_meV_per_magnetic_atom": -29}, {"order": "parallel spins", "energy_meV_per_magnetic_atom": 0}]}, "ground_state": {"method": "r²SCAN+U+rVV10", "program": "dft", "energy_above_hull_meV_per_atom": 103}, "notes_on_the_results": {"notes": ["By their coarse meshes of k-points, the list's energies can be several meV off.", "The crystal's relaxation moved far from the starting structure.", "Spins are opposed in all of the Fe–Os pairs at 3.61 Å and in all at 4.25 Å.", "This is the lowest state found from 36 collinear starts. The list's distances and energies, per Fe or Os atom, are from rougher runs with fewer k-points, on one structure close to the final one. With the two compared states relaxed and with the full k-points, this state lies 35 meV per Fe or Os atom below parallel spins. The list leaves out further states, from −26 up.", "The electrons with a U may settle in several states, and this is the lowest that a search found in this cell.", "The crystal has moments on Os, which has no U, and in our tests on such compounds the gap in r²SCAN+U+rVV10 was typically a third of HSE06's."]}}